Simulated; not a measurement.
{"formula": "CsGdZnTe3", "space_group": "Cmcm", "property": "the gap and the moments in a hybrid functional", "method": {"name": "a hybrid functional, starting from the crystal as relaxed in r²SCAN+rVV10", "program": "dft", "settings": {"hybrid": "r2SCAN0"}, "run_in": "r²SCAN0", "as_run": ["The DFT code calculated the crystal as relaxed in r²SCAN+rVV10, with no atom moved and in its magnetic order, in r²SCAN0, which has 25% exact exchange at every range, with the rest of exchange and correlation from r²SCAN."], "in_general": "Bands and any moments are made self-consistent in the hybrid from the ground state's magnetic order, with atoms held and without spin–orbit coupling. The less a crystal screens, the more exact exchange it needs. In our tests against 125 nonmagnetic solids' measured gaps, HSE06 was mostly nearer where PBE0 gave under 5 eV, which averaged 0.5 too wide. PBE0 was nearer above. Beyond 6.5 eV both fell short. The DFT code gives the levels and the moments, and our own scripts find the band edges among them.", "caveats": ["Spin–orbit coupling, which is left out, may narrow this gap. In our tests on 257 tellurides, pooled over methods from PBE and r²SCAN to hybrids and G₀W₀, it took 0.2 eV off the gap in the median, and up to 0.6."]}, "notes": ["The DFT code calculated the crystal as relaxed in r²SCAN+rVV10, with no atom moved and in its magnetic order, in r²SCAN0, which has 25% exact exchange at every range, with the rest of exchange and correlation from r²SCAN."], "structure": {"cell": {"a": 4.413, "b": 16.711, "c": 11.714}, "sites": [["Cs", "4c", 0, 0.2563, 0.25], ["Gd", "4a", 0, 0, 0], ["Zn", "4c", 0, 0.5403, 0.25], ["Te", "4c", 0, 0.9419, 0.25], ["Te", "8f", 0, 0.376, 0.5592]], "relaxed_in": "r²SCAN+rVV10", "starting_structure": "a measured one from the Crystallography Open Database"}, "values": {"band_gap_by_r²SCAN0_in_eV": 2.98}, "notes_on_the_results": {"notes": ["Band gap (r²SCAN0): 2.98 eV, indirect. The least direct gap is 3.03 eV. That is in the zone of the magnetic cell, which is twice as large as the crystal's primitive cell and folds its bands. Spin–orbit coupling, which is left out, may narrow this gap. In our tests on 257 tellurides, pooled over methods from PBE and r²SCAN to hybrids and G₀W₀, it took 0.2 eV off the gap in the median, and up to 0.6. r²SCAN+rVV10's own gap is 1.79 eV, and direct.", "Moments in r²SCAN0: Gd 7.07 (7.02 before) μB, with a net moment of 0.00 μB per formula unit."]}, "run_times": {"this_calculation": ["r²SCAN0 single point with band energies (24 atoms, 8 k-points, bands at 4 k-points, spin-polarised): 1.8 min on 32 vCPUs (Intel Xeon)."]}}